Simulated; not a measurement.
{"formula": "CaCu6Ga4", "space_group": "P-6m2", "property": "Bader charges", "method": {"name": "r²SCAN, with Bader's analysis of the density", "program": "our DFT code", "known_error": "In our tests on over 100 crystals, our DFT code's and VASP's mean charges of an element differed by 0.01 e in the median, and by about 0.3 e at most, in perchlorates, where our DFT code's match a calculation with all the electrons."}, "notes": ["Sites are numbered by element in the order of the structure's list, and are given only where an element's atoms differ by 0.05 e or more.", "A Bader charge is not an oxidation state: in a salt it's usually smaller, and in an alloy it also counts how the atoms share the space.", "Our own script averages the atoms' charges, and gives any maximum of the density on a bond between two like atoms of a non-metal or metalloid to those atoms.", "Electrons between the atoms, as in an electride, count as an atom's unless the density has a maximum there."], "values": {"mean_charges_e": {"Ca": 1.39, "Cu": -0.21, "Ga": -0.04}, "charges_of_unlike_sites_e": {"Cu1": -0.17, "Cu2": -0.24, "Ga1": 0.08, "Ga2": -0.08}, "mean_basin_volumes_Å3": {"Ca": 13.6, "Cu": 14.4, "Ga": 15.9}}, "structure": {"cell": {"a": 6.862, "c": 4.018}, "sites": [["Ca", "1a", 0, 0, 0], ["Cu", "3j", 0.5403, 0.4597, 0], ["Cu", "3k", 0.2104, 0.7896, 0.5], ["Ga", "1c", "1/3", "2/3", 0], ["Ga", "3k", 0.8033, 0.1967, 0.5]], "relaxed_in": "r²SCAN", "starting_structure": "a calculated one from the Alexandria database"}, "ground_state": {"method": "r²SCAN", "program": "our DFT code", "energy_above_hull_meV_per_atom": 61, "magnetic_order": "none"}, "run_times": {"this_property": ["Our DFT code, r²SCAN single point with Bader charges (11 atoms, 768 k-points): 73 s on 4 vCPUs (Intel Xeon)."]}}